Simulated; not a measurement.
{"formula": "Li2CrOsO6", "space_group": "P2_1/c", "property": "altermagnetism and spin splitting", "method": {"name": "r²SCAN", "program": "The DFT code and BoltzTraP2 26.3.1", "known_error": "Its classing of a given order agreed with a second analysis for all 137 antiferromagnets in our tests, and r²SCAN overstated the largest splitting by 40% in the one metal that we set against photoemission (Yang et al., arXiv:2405.12575)."}, "notes": ["The remaining notes are on the crystal's structure and ground state.", "Without a U, r²SCAN can turn an insulating oxide or halide with moments into a metal.", "The magnetic orders were compared without spin–orbit coupling, which is strong on Os, and can change which is lowest.", "r²SCAN can give a metal moments that are too large, or that the real one lacks, and can choose the wrong order."], "structure": {"cell": {"a": 4.993, "b": 5.134, "c": 8.794, "beta": 124.42}, "sites": [["Li", "4e", 0.247, 0.0375, 0.7495], ["Cr", "2a", 0, 0, 0], ["Os", "2d", 0.5, 0, 0.5], ["O", "4e", 0.142, 0.0416, 0.2525], ["O", "4e", 0.2385, 0.6795, 0.0572], ["O", "4e", 0.3857, 0.1847, 0.06]], "relaxed_in": "r²SCAN", "starting_structure": "a calculated one from the Alexandria database"}, "values": {"is_altermagnet": true, "largest_spin_moment_within_a_sphere_μB": 2.03, "wave_type": "d", "mean_splitting_in_the_top_1_eV_of_filled_states_eV": 0.038, "mean_splitting_in_the_bottom_1_eV_of_empty_states_eV": 0.043, "largest_splitting_in_those_filled_states_eV": 0.289, "largest_spin_polarisation_of_a_current_percent": 18, "is_clearly_below_other_sorts_of_order": true, "best_other_order_less_best_altermagnet_meV_per_magnetic_atom": 4.9}, "ground_state": {"method": "r²SCAN", "program": "dft", "energy_above_hull_meV_per_atom": 66, "magnetic_order": "antiferromagnetic"}, "notes_on_the_results": {"notes": ["In the calculated order, spins are parallel out to 4.99 Å, and opposed in all of the Cr–Cr pairs at 5.10 Å and in none at 5.13 Å. The real crystal's pattern can be another.", "It is an altermagnet, of d-wave type. No translation or inversion takes one spin's atoms to the other's, but a twofold screw rotation does. So the two spins' bands are split, with a sign that changes across two surfaces through Γ. Of the orders that were searched, the best that isn't an altermagnet lies 4.9 meV per Cr higher. That compares the best order of each sort on the structure and k-points of the search's rougher runs, and so leaves out what each gains by relaxing. The two oppose about the same shares of the near pairs of spins, so a list of orders by those shares may show them as one. An order that alternates from cell to cell is no altermagnet. For each of the 7 distinct ways to double the cell, the one that is most like this order was also run, with no atom moved from this order's own relaxed structure. The lowest of those, which alternates across the (1 1 −1) planes, lies 22 meV per Cr higher. The energy that is given for the best other order counts the lowest of the doubled cells too.", "The splittings leave out spin–orbit coupling, and are between each band and the same band of the other spin at its k-point. A mean splitting is over a mesh of 1,009 k-points that is skewed to keep off the planes where symmetry allows no splitting. The largest splitting found in the top 1 eV of the filled states is 0.29 eV, between −0.32 and −0.03 eV from the Fermi level, at a point near k = (0.16, 0.31, −0.06). Bands are paired in order of energy, which understates a splitting where they cross. By BoltzTraP2, at 300 K and with one relaxation time for both spins, a current is polarised by up to 18%, one way roughly along [2 3 0] and the other way roughly along [2 −3 0]. Here k is in the reciprocal axes of the conventional cell.", "The remaining notes are on the crystal's structure and ground state.", "Against the structure on which the magnetic orders were first compared, the lowest one's relaxation shifts atoms by up to 0.05 Å.", "Spin–orbit coupling takes the ground state's density of states at the Fermi level from 0.17 to 0.22 per eV per atom."]}, "run_times": {"this_property": ["r²SCAN single point with band energies (20 atoms, 512 k-points, bands at 504 k-points, spin-polarised): 38 s on 16 vCPUs (AMD EPYC).", "BoltzTraP2, band interpolation and Boltzmann transport for one spin (20 atoms, 8 bands, 562 irreducible k-points): 4 s on 16 vCPUs (AMD EPYC).", "r²SCAN single point, 8 runs (spin-polarised): from 16 s (20 atoms, 256 k-points) to 58 s (40 atoms, 128 k-points) on 16 vCPUs (AMD EPYC), summing to 4.6 min.", "Together these used 85 vCPU-minutes."]}}